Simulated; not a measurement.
{"material": "amorphous SiO₂/largely crystalline HfO₂ with an oxide layer of Pr, at 3.6×10¹⁴ cations/cm²", "family": "thinner and thicker dipole layers between amorphous silica and largely crystalline hafnia", "design": {"dopant": "Pr", "codopant": null, "share": 50, "cations": 4}, "added_cations_1e14_per_cm2": {"Pr": 3.63}, "method": "Learned potentials made this structure. NEP89 quenched the two films, and PET-MAD relaxed them, and then, with every mass set to 25 u, melted the middle of the stack at 5000 K, held it at 3200 K for 4.5 ps, cooled it to 1400 K in 9 ps and then to 100 K, and relaxed it. r²SCAN in our DFT code at 500 eV (PAW, Γ point, dipole correction) then relaxed it for up to 12 steps, towards 0.12 eV/Å. Atoms tagged 0 stayed where the potentials put them, and those tagged 2 moved as one body. The undoped stacks' and crystalline oxides' values were calculated beforehand in our DFT code, with the same PAW files. A threshold shift is the vacuum step of a blank, which is the same stack with a layer of HfO₂, less this stack's. The learned potential is poor for open 4f shells, so it melted La in place of Pr, and only the DFT relaxation tells the two apart. There Pr is trivalent, with its 4f electrons held in the core, so their levels are left out of the gap. The blank's layer has as many cations as this one. What HSE06 adds to the blank is taken from a blank with eight. No cell was tested for whether bonds still join the silica to the hafnia.", "check_against_measurements": "At this dose the method failed its check. With La, Al and Y, mean shifts from the blank were 0.165 V off, where predicting no shift gives 0.166, though the three came out in the measured order. From the stack with no layer, which wasn't the check's zero, they were 0.05 V off. The measured values were interpolated or scaled from other doses, and the other elements and quantities are unchecked at this one. No measured shift was compared for Pr.", "limits": "There is no silicon channel, gate metal or fixed charge, and the layer was put at the interface by hand. The potentials have no explicit long-range electrostatics. PET-MAD's energies favour large dipoles more than r²SCAN's do, so it probably exaggerates differences between layers. The slab's free faces can set its gap. The melt's height is fixed by an assumed volume for each oxide, which the added thickness mostly repeats.", "note": "This is one small glass. Its step scatters from glass to glass by 0.6 to 1.2 V, depending on the layer, so only the mean of many is a prediction. A state's shares are as our DFT code divides it among the atoms, and another division would give other shares.", "caution": "Some of these results are doubtful; see the notes after them.", "zero_of_the_shifts": "The blank only adds HfO₂ to HfO₂, which should shift nothing, yet its vacuum step lies 0.21 ± 0.05 V from that of the stack with no layer, for an unknown cause. So the zero of these shifts is unsure by about that much, and those from the blank were mostly more negative than the measured ones.", "threshold_shift_of_all_cells_V": {"mean": -0.309, "standard_error": 0.072, "cells": 127, "mean_from_the_stack_with_no_layer": -0.095}, "r2SCAN": {"vacuum_step_hafnia_less_silica_eV": -1.103, "slab_gap_eV": 4.261, "highest_filled_state_shares": {"O": 0.94, "Si": 0.02, "Hf": 0.0, "Pr": 0.03}, "lowest_empty_state_shares": {"O": 0.39, "Si": 0.0, "Hf": 0.6, "Pr": 0.0}, "threshold_shift_V": -0.79, "largest_force_left_eV_per_angstrom": 0.065, "dopants": {"Pr": {"effective_coordination_number": 5.84, "oxygen_bond_angstrom": 2.463, "share_of_its_oxygens_on_Si": 0.45, "share_of_its_oxygens_on_Hf": 0.75}}, "Si_O_Si_bridges": 43, "oxygens_on_one_Si": 10, "O_O_bonds": 0}, "structure_from_the_learned_potentials": {"cell_angstrom": [10.5, 10.5, 28.0], "elements": "O O O Si O Si O Si O O O Si Si O Si O Si O O Si O O O Si Si O O O Si Si O Si O Si O Si O Si O Si O O Si O Si O O O O Si O O O O O O O O O O Si O Si O Si O O O O O Si O O O O O Hf O Hf Hf Hf Hf O O O O Hf O O Hf O O Hf O O Hf O O Hf O O O Hf O O O O Hf O Hf Hf O O O Hf O Hf O Hf O Hf O O Hf O O O O O O O O O O Hf Hf O Hf O Hf O O Hf O O O O O Pr Pr Pr O O Pr", "tags": "0001011001011100000101101101110001101010100110110100101011000011010100011111211122112121222222122211211121212212221112121112222121121121221221121111111111", "positions_angstrom": [[5.747, 2.725, 7.732], [1.735, 3.892, 5.764], [0.318, 4.396, 7.91], [6.147, 3.198, 9.22], [6.294, 5.914, 7.592], [5.033, 4.672, 11.464], [3.682, 4.412, 12.338], [0.259, 4.372, 6.283], [9.318, 0.576, 5.502], [9.537, 7.425, 12.312], [5.131, 6.697, 5.496], [9.784, 7.463, 10.716], [0.691, 5.058, 9.38], [10.013, 2.884, 11.911], [8.843, 1.992, 6.162], [10.344, 5.91, 5.88], [7.461, 5.685, 8.694], [9.013, 8.357, 6.142], [1.593, 8.544, 7.866], [7.039, 8.041, 10.53], [6.5, 4.325, 5.541], [5.834, 8.9, 9.811], [10.455, 0.337, 12.489], [5.953, 2.95, 6.143], [1.811, 7.841, 9.291], [7.048, 8.371, 12.138], [3.918, 0.04, 8.729], [1.297, 3.973, 10.438], [1.025, 3.448, 12.0], [4.398, 8.982, 9.057], [9.634, 3.344, 5.672], [9.035, 6.769, 6.344], [1.346, 0.962, 8.534], [1.13, 5.218, 14.454], [6.164, 3.633, 12.165], [6.416, 5.857, 5.963], [9.999, 5.924, 10.142], [2.049, 9.017, 6.383], [6.324, 1.931, 10.215], [10.226, 0.905, 8.565], [7.05, 6.487, 10.026], [4.352, 7.884, 7.835], [3.193, 3.701, 6.492], [1.854, 6.222, 9.164], [8.2, 7.762, 13.217], [0.735, 9.336, 5.526], [3.2, 8.356, 10.023], [0.014, 4.737, 15.485], [9.304, 1.963, 7.731], [6.486, 2.012, 11.859], [8.743, 6.346, 7.917], [9.842, 10.011, 7.838], [3.336, 0.947, 14.77], [4.4, 3.028, 5.579], [8.592, 8.386, 10.083], [3.531, 5.275, 6.973], [5.022, 4.168, 9.895], [1.9, 2.323, 12.799], [7.236, 1.981, 5.827], [2.794, 10.474, 6.491], [9.833, 9.723, 6.238], [7.792, 6.409, 5.388], [9.533, 1.35, 11.655], [7.969, 1.4, 12.117], [3.943, 6.858, 6.599], [9.695, 0.992, 10.074], [7.516, 4.09, 9.011], [0.7, 8.212, 10.404], [2.828, 7.73, 5.786], [3.059, 2.506, 7.614], [2.815, 0.906, 7.844], [5.459, 1.228, 12.839], [0.272, 7.825, 16.716], [0.025, 5.019, 18.082], [1.685, 6.767, 14.433], [2.449, 5.903, 17.686], [0.416, 5.529, 22.181], [7.549, 6.4, 13.738], [9.57, 9.246, 16.142], [0.546, 6.907, 18.449], [2.167, 8.193, 21.076], [7.415, 5.53, 22.181], [2.848, 9.356, 13.174], [2.048, 2.904, 18.958], [7.417, 6.782, 20.597], [3.644, 8.753, 16.46], [9.165, 8.193, 21.079], [1.002, 4.852, 12.877], [7.414, 4.058, 20.793], [5.662, 2.942, 21.083], [0.415, 9.308, 20.793], [9.164, 4.382, 22.608], [7.417, 0.277, 22.187], [7.413, 1.531, 20.605], [2.477, 0.361, 18.345], [0.416, 0.276, 22.187], [5.67, 9.63, 22.609], [2.165, 4.38, 22.611], [3.899, 1.879, 18.431], [5.528, 8.2, 18.948], [7.418, 9.311, 20.79], [5.396, 3.114, 19.009], [1.567, 4.052, 17.082], [6.354, 5.496, 18.676], [5.66, 1.574, 22.56], [4.79, 6.055, 16.722], [2.164, 6.822, 22.549], [0.426, 1.347, 18.492], [5.665, 6.825, 22.551], [3.914, 5.529, 22.179], [6.28, 5.983, 15.191], [3.912, 4.056, 20.791], [9.163, 9.628, 22.611], [9.167, 1.572, 22.56], [3.81, 9.262, 18.37], [4.528, 7.089, 14.39], [3.147, 6.916, 15.928], [2.163, 1.57, 22.562], [1.574, 0.362, 13.704], [5.663, 4.384, 22.605], [7.514, 0.523, 18.217], [5.241, 0.35, 18.2], [8.507, 8.752, 14.456], [2.163, 2.939, 21.086], [0.415, 6.781, 20.596], [3.916, 6.782, 20.596], [2.168, 9.627, 22.606], [2.179, 8.173, 18.993], [9.168, 6.823, 22.553], [7.672, 6.305, 16.619], [6.149, 4.1, 15.134], [0.415, 1.529, 20.604], [9.608, 10.48, 17.89], [7.544, 9.204, 17.27], [9.163, 2.942, 21.085], [4.552, 4.986, 18.44], [3.912, 1.53, 20.604], [5.668, 8.193, 21.077], [7.508, 1.741, 16.821], [3.918, 0.277, 22.187], [3.92, 9.309, 20.793], [0.418, 2.44, 16.854], [7.291, 7.289, 18.336], [0.415, 4.056, 20.794], [3.691, 3.437, 17.143], [9.182, 7.697, 18.968], [2.473, 4.556, 15.194], [9.214, 2.469, 18.945], [4.776, 9.864, 14.25], [3.1, 6.941, 12.367], [4.22, 3.059, 14.208], [0.447, 10.312, 15.222], [5.076, 6.281, 11.571], [8.629, 3.811, 17.015]]}, "structure_after_r2SCAN": {"cell_angstrom": [10.5, 10.5, 28.0], "elements": "O O O Si O Si O Si O O O Si Si O Si O Si O O Si O O O Si Si O O O Si Si O Si O Si O Si O Si O Si O O Si O Si O O O O Si O O O O O O O O O O Si O Si O Si O O O O O Si O O O O O Hf O Hf Hf Hf Hf O O O O Hf O O Hf O O Hf O O Hf O O Hf O O O Hf O O O O Hf O Hf Hf O O O Hf O Hf O Hf O Hf O O Hf O O O O O O O O O O Hf Hf O Hf O Hf O O Hf O O O O O Pr Pr Pr O O Pr", "tags": "0001011001011100000101101101110001101010100110110100101011000011010100011111211122112121222222122211211121212212221112121112222121121121221221121111111111", "positions_angstrom": [[5.747, 2.725, 7.732], [1.735, 3.892, 5.764], [0.318, 4.396, 7.91], [6.119, 3.23, 9.216], [6.294, 5.914, 7.592], [4.99, 4.772, 11.395], [3.638, 4.53, 12.268], [0.259, 4.372, 6.283], [9.318, 0.576, 5.502], [9.471, 7.445, 12.24], [5.131, 6.697, 5.496], [9.79, 7.461, 10.662], [0.724, 5.066, 9.344], [9.992, 2.966, 11.788], [8.843, 1.992, 6.162], [10.344, 5.91, 5.88], [7.461, 5.685, 8.694], [9.013, 8.357, 6.142], [1.593, 8.544, 7.866], [7.079, 8.098, 10.408], [6.5, 4.325, 5.541], [5.888, 8.949, 9.676], [10.38, 0.435, 12.468], [5.953, 2.95, 6.143], [1.829, 7.848, 9.281], [7.039, 8.506, 11.98], [3.918, 0.04, 8.729], [1.35, 3.917, 10.301], [1.014, 3.501, 11.866], [4.414, 8.997, 9.023], [9.634, 3.344, 5.672], [9.035, 6.769, 6.344], [1.346, 0.962, 8.534], [0.962, 5.385, 14.143], [6.113, 3.736, 12.111], [6.416, 5.857, 5.963], [10.033, 5.923, 10.103], [2.049, 9.017, 6.383], [6.244, 1.97, 10.223], [10.226, 0.905, 8.565], [7.083, 6.515, 10.009], [4.352, 7.884, 7.835], [3.193, 3.701, 6.492], [1.891, 6.232, 9.152], [8.105, 7.832, 13.073], [0.735, 9.336, 5.526], [3.217, 8.381, 10.002], [-0.186, 4.844, 15.101], [9.304, 1.963, 7.731], [6.43, 2.111, 11.86], [8.743, 6.346, 7.917], [9.842, 10.011, 7.838], [3.203, 1.061, 14.768], [4.4, 3.028, 5.579], [8.643, 8.392, 9.963], [3.531, 5.275, 6.973], [4.996, 4.234, 9.833], [1.869, 2.422, 12.738], [7.236, 1.981, 5.827], [2.794, 10.474, 6.491], [9.833, 9.723, 6.238], [7.792, 6.409, 5.388], [9.475, 1.435, 11.614], [7.925, 1.534, 12.108], [3.943, 6.858, 6.599], [9.655, 0.998, 10.056], [7.516, 4.09, 9.011], [0.739, 8.19, 10.423], [2.828, 7.73, 5.786], [3.059, 2.506, 7.614], [2.815, 0.906, 7.844], [5.402, 1.343, 12.851], [0.126, 7.859, 16.386], [-0.22, 5.086, 17.702], [1.506, 6.932, 14.148], [2.229, 5.963, 17.402], [0.178, 5.611, 21.81], [7.4, 6.484, 13.537], [9.414, 9.316, 15.953], [0.328, 6.946, 18.113], [1.929, 8.275, 20.705], [7.176, 5.612, 21.81], [2.743, 9.482, 13.046], [1.823, 3.03, 18.571], [7.178, 6.864, 20.226], [3.472, 8.859, 16.188], [8.927, 8.275, 20.708], [0.95, 4.992, 12.576], [7.175, 4.14, 20.422], [5.424, 3.024, 20.712], [0.176, 9.39, 20.422], [8.925, 4.464, 22.237], [7.178, 0.359, 21.816], [7.175, 1.613, 20.234], [2.22, 0.478, 18.036], [0.177, 0.358, 21.816], [5.431, 9.712, 22.238], [1.927, 4.462, 22.24], [3.666, 1.962, 18.011], [5.283, 8.317, 18.602], [7.18, 9.392, 20.419], [5.133, 3.202, 18.643], [1.332, 4.139, 16.727], [6.047, 5.644, 18.4], [5.422, 1.656, 22.188], [4.552, 6.11, 16.4], [1.925, 6.904, 22.178], [0.203, 1.454, 18.123], [5.427, 6.907, 22.18], [3.676, 5.611, 21.808], [6.094, 6.067, 14.953], [3.673, 4.138, 20.42], [8.925, 9.71, 22.24], [8.928, 1.654, 22.188], [3.576, 9.383, 18.086], [4.378, 7.273, 14.169], [2.928, 7.028, 15.672], [1.924, 1.652, 22.191], [1.504, 0.458, 13.659], [5.424, 4.466, 22.234], [7.315, 0.671, 17.915], [5.016, 0.457, 17.846], [8.368, 8.846, 14.286], [1.925, 3.021, 20.715], [0.176, 6.863, 20.225], [3.677, 6.864, 20.225], [1.929, 9.709, 22.235], [1.954, 8.254, 18.63], [8.929, 6.905, 22.182], [7.472, 6.388, 16.357], [6.116, 4.178, 15.009], [0.176, 1.611, 20.233], [9.381, 10.557, 17.655], [7.315, 9.307, 16.992], [8.925, 3.023, 20.714], [4.296, 5.068, 18.142], [3.674, 1.612, 20.233], [5.43, 8.275, 20.706], [7.313, 1.788, 16.443], [3.679, 0.359, 21.816], [3.681, 9.391, 20.422], [0.17, 2.54, 16.47], [7.062, 7.416, 18.025], [0.177, 4.138, 20.423], [3.476, 3.496, 16.716], [8.975, 7.798, 18.599], [2.295, 4.739, 14.904], [8.95, 2.546, 18.561], [4.659, 9.931, 14.186], [3.039, 7.062, 12.214], [4.09, 3.141, 14.137], [0.339, 10.392, 15.147], [5.052, 6.376, 11.449], [8.422, 3.88, 16.534]]}, "notes_on_the_results": {"known_limit": "Where our DFT code holds a lanthanide's 4f shell in the core, it uses pslibrary's PAW files with an added f projector. That projector was set by agreement with VASP, so a repeat in VASP isn't wholly independent. "}, "run_times": ["melt and quench of 2 cells with the learned potential PET-MAD, 64 runs (154 atoms): 2,975 to 7,373 s each on 4 vCPUs (AMD EPYC, Intel Xeon).", "r²SCAN relaxation in our DFT code, 128 runs (154 atoms): 126 to 710 s each on 16 vCPUs (AMD EPYC, Intel Xeon).", "HSE06 single point in our DFT code, 4 runs (154 atoms): 412 to 942 s each on 16 vCPUs (AMD EPYC, Intel Xeon)."]}